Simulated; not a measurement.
{"formula": "Ba8V7O22", "space_group": "C2/m", "property": "vacancy", "of": {"defect": "O vacancy", "charge": 0}, "method": {"name": "r²SCAN+U (U = 1 eV on V) supercell, relaxed in a fixed cell", "program": "dft"}, "notes": ["Only the neutral defect was calculated, though in a crystal with a gap a charged one may cost less.", "An element's sites are numbered in the order in which the structure lists them.", "The remaining notes are on the crystal's structure and ground state.", "In our tests on oxides, the gap in r²SCAN with a U missed measured ones by 0.5 eV on average, and was about as often too wide as too narrow.", "r²SCAN+U can choose the wrong magnetic order, or give one to a crystal that really has none.", "With a U, an order of the d orbitals can distort a crystal far more than it really does."], "caution": "The crystal's structure or ground state is in some doubt; see the notes after the results.", "structure": {"cell": {"a": 10.033, "b": 5.775, "c": 19.443, "beta": 100.34}, "sites": [["Ba", "4i", 0.1198, 0, 0.3157], ["Ba", "4i", 0.1808, 0, 0.5435], ["Ba", "4i", 0.3171, 0, 0.9526], ["Ba", "4i", 0.391, 0, 0.1674], ["V", "2a", 0, 0, 0], ["V", "4i", 0.046, 0, 0.1339], ["V", "4i", 0.2549, 0, 0.7679], ["V", "4i", 0.4626, 0, 0.3963], ["O", "4i", 0.0992, 0, 0.7998], ["O", "4i", 0.1713, 0, 0.0615], ["O", "4i", 0.2558, 0, 0.68], ["O", "4i", 0.3174, 0, 0.4317], ["O", "4i", 0.4113, 0, 0.3083], ["O", "8j", 0.0532, 0.2258, 0.934], ["O", "8j", 0.0545, 0.2561, 0.4241], ["O", "8j", 0.1495, 0.2509, 0.1921]], "relaxed_in": "r²SCAN+U (U = 1 eV on V)", "starting_structure": "a measured one from the Crystallography Open Database"}, "values": {"formation_energy_with_its_atom_put_in_its_element_eV": null, "element_as": null, "change_of_net_moment_muB": null}, "ground_state": {"method": "r²SCAN+U", "program": "dft", "energy_above_hull_meV_per_atom": 0, "magnetic_order": "ferromagnetic", "kind_of_order_is_decided_in_this_method": false}, "notes_on_the_results": {"notes": ["Its energy isn't settled. It changes the moments of atoms over 5.0 Å away by up to 0.4 μB, so the supercell has left the crystal's magnetic state. In a supercell of 148 atoms that repeats every 11.6 Å, the calculation gave 5.35 eV for the vacancy on O3, against O₂'s fitted energy. The vacancy is set against the supercell relaxed without it, which lies 0.02 eV under the undistorted crystal. A lone vacancy's energy in this crystal may be very different, so nothing here counts as a value. A learned potential (PET-OMat) gave DFT its first guess.", "The remaining notes are on the crystal's structure and ground state.", "The crystal's relaxation began in space group R-3m with 37 atoms in the primitive cell, and didn't keep that symmetry.", "The lowest calculated mixture of competing phases rests on the fitted energy of V, with which that metal's compounds are usually off by 0.1 eV for each of its atoms, and seldom by over 0.3. Alloys and other metal-rich compounds of V are left out in r²SCAN+U, and one of them might lower the mixture.", "The magnetic order is undecided, since the lowest states are too close to rank with confidence.", "The gap depends on the order: in r²SCAN+U and on the same k-points, another state, with opposed spins and no net moment, has a gap that is 0.06 eV wider."]}, "run_times": {"this_property": ["Choice of a supercell: 1 s on 16 vCPUs (AMD EPYC).", "The learned potential PET-OMat, relaxations of a supercell with a vacancy (147 atoms, 11 defect positions): 18 min on 16 vCPUs (AMD EPYC).", "r²SCAN+U relaxation in a fixed cell, 45 runs (4 k-points, spin-polarised): from 6.0 min (147 atoms, 8 steps) to 32 min (147 atoms, 30 steps) on 16 vCPUs (AMD EPYC), summing to 9.1 h.", "r²SCAN+U single point, 5 runs (spin-polarised): from 43 s (74 atoms, 8 k-points) to 13 min (147 atoms, 24 k-points) on 16 vCPUs (AMD EPYC), summing to 41 min.", "r²SCAN+U single point, 3 runs (24 k-points, spin-polarised): from 8.5 min (147 atoms) to 11 min (148 atoms) on 32 vCPUs (AMD EPYC), summing to 28 min.", "Together these used 176 vCPU-hours.", "Its runs, timed or not, include those on the perfect crystal, but not any shared ones behind its element's energy."]}}